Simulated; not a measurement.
{"formula": "La2Ni3SnGe4", "space_group": "P-4m2", "property": "Bader charges", "method": {"name": "r²SCAN, with Bader's analysis of the density", "program": "our DFT code", "known_error": "In our tests on over 100 crystals, our DFT code's and VASP's mean charges of an element differed by 0.01 e in the median, and by about 0.3 e at most, in perchlorates, where our DFT code's match a calculation with all the electrons."}, "notes": ["Sites are numbered by element in the order of the structure's list, and are given only where an element's atoms differ by 0.05 e or more.", "A Bader charge is not an oxidation state: in a salt it's usually smaller, and in an alloy it also counts how the atoms share the space.", "Our own script averages the atoms' charges, and gives any maximum of the density on a bond between two like atoms of a non-metal or metalloid to those atoms.", "Electrons between the atoms, as in an electride, count as an atom's unless the density has a maximum there.", "The values leave out spin–orbit coupling."], "structure": {"cell": {"a": 4.236, "c": 10.318}, "sites": [["La", "2g", 0, 0.5, 0.2686], ["Ni", "1a", 0, 0, 0], ["Ni", "2g", 0, 0.5, 0.6127], ["Sn", "1b", 0.5, 0.5, 0], ["Ge", "1c", 0.5, 0.5, 0.5], ["Ge", "1d", 0, 0, 0.5], ["Ge", "2g", 0, 0.5, 0.8407]], "relaxed_in": "r²SCAN", "starting_structure": "a calculated one from the Alexandria database"}, "values": {"mean_charges_e": {"La": 1.49, "Ni": -0.42, "Sn": 0.09, "Ge": -0.46}, "charges_of_unlike_sites_e": {"Ni1": -0.29, "Ni2": -0.48, "Ge1": -0.29, "Ge2": -0.27, "Ge3": -0.63}, "mean_basin_volumes_Å3": {"La": 21.2, "Ni": 15.1, "Sn": 21.7, "Ge": 19.0}}, "ground_state": {"method": "r²SCAN", "program": "our DFT code", "energy_above_hull_meV_per_atom": 77, "magnetic_order": "none"}, "run_times": {"this_property": ["Our DFT code, r²SCAN single point with Bader charges (10 atoms, 486 k-points): 79 s on 4 vCPUs (Intel Xeon)."]}}